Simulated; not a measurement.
{"formula": "SrPd2In3", "space_group": "Cmcm", "property": "optical response and colour of a metal", "method": {"name": "r²SCAN", "program": "dft", "known_error": "In our tests on 21 metals, its reflectance near 633 nm missed the measured one by 4 percentage points in the median, but by 19 to 28 in copper, TiN and AuAl₂, and in an earlier test by 38 in VN."}, "notes": ["The spectrum is that of independent particles, without local fields or spin–orbit coupling. The free electrons' damping isn't calculated, but taken as 0.1 eV. The transitions between bands are smeared by 0.1 eV, and their lifetimes, which would smooth peaks and dips, are left out.", "A reflectance is a flat surface's at normal incidence, and the colour is that of its mirror reflection in daylight. They and ε are means over polarisations. The film is free-standing and has that mean ε, and the sunlight is AM1.5G. The sphere is far smaller than the wavelength, and a value for a range is a mean over photon energy.", "The lowest plasmon is taken as the first energy at which ε₁ rises through zero with an ε₂ under 2, or under 5 if that zero is sharp. The strongest peak of energy loss can lie far higher. Over 8 eV ε₁ often grazes zero, so the plasmon can be many eV wide, and another zero could have counted. Its energy hasn't been tested against measurement."], "structure": {"cell": {"a": 10.512, "b": 8.931, "c": 5.867}, "sites": [["Sr", "4c", 0, 0.1416, 0.25], ["Pd", "8e", 0.2783, 0, 0], ["In", "4c", 0, 0.5254, 0.25], ["In", "8g", 0.1794, 0.7754, 0.25]], "relaxed_in": "r²SCAN", "starting_structure": "a guess, made by putting other elements into a known structure and scaling its cell"}, "values": {"unscreened_plasma_energy_of_free_electrons_eV": 4.35, "least_unscreened_plasma_energy_over_polarisations_eV": 3.45, "polarisation_of_plasmon_and_onset": "along b", "lowest_plasmon_eV": 11.3, "interband_onset_eV": null, "reflectance_percent": {"450 nm": 54, "550 nm": 55, "633 nm": 59, "650 nm": 58}, "permittivity_at_633_nm": {"ε1": -5.0, "ε2": 19}, "interband_ε2": {"0.5 eV": 64, "0.75 eV": 43, "1 eV": 24, "1.25 eV": 19, "1.5 eV": 19, "2 eV": 18, "3 eV": 9.4, "5 eV": 5.1}, "plasmonic_quality_−ε1/ε2_at_633_nm": 0.27, "colour_CIELAB": {"L*": 80, "a*": 2, "b*": 2, "C*": 3}, "sunlight_absorbed_by_an_opaque_piece_percent": 39, "daylight_through_a_10_nm_film_percent": 29, "width_of_hyperbolic_range_eV": 0.0, "absorption_of_a_small_sphere_in_water_um2_per_um3": {"400 to 700 nm": 21, "700 to 1350 nm": 6.1}, "mean_interband_ε2_from_800_to_2500_nm": 31}, "ground_state": {"method": "r²SCAN", "program": "dft", "energy_above_hull_meV_per_atom": 48, "magnetic_order": "none"}, "notes_on_the_results": {"notes": ["The free electrons' plasma energy is 4.35 eV (4.7 along a, 4.8 along b and 3.5 along c). The plasmon is given for light polarised along b, where the crystal conducts best. With the transitions between bands, the lowest plasmon lies at 11.30 eV, where that polarisation's ε₁ rises through zero and ε₂, with the free electrons' part, is 0.76.", "For light polarised along b, the ε₂ of the transitions between bands is already over 1 at 0.3 eV, the lowest energy that is looked at, so no onset is given. A clear window, in which it stays under 1 just above the plasmon, is looked for only where the plasmon lies under 5 eV.", "At 633 nm, depending on the polarisation, it reflects 62% along a, 58% along b and 57% along c, a contrast of 5 points.", "The absorption of a small sphere of it in water has no strong, clear peak between 0.5 and 5 eV, but rises to 88 μm² per μm³ by 5 eV. The sphere's plasmon needs ε₁ near −3.5 and a small ε₂.", "From 1.18 eV to 1.90 eV, ε₁ is negative for one polarisation and positive for another, and that is the widest of several such stretches. But to count as hyperbolic it has to be larger in size than ε₂ in both, and no such range is 0.05 eV wide. Within that stretch it comes nearest at 1.42 eV, where ε is −6.3 + 20i along a, −11 + 17i along b and 4.6 + 20i along c.", "The remaining notes are on the crystal's structure and ground state.", "Another structure of this formula, one from Alexandria in space group C2/m, lies 10 meV per atom below the crystal."]}, "run_times": {"this_property": ["r²SCAN single point with independent-particle optics (12 atoms, 240 k-points, 120-point k-mesh for the optics, 195 bands, k·p interpolation between the k-points): 4.5 min on 4 vCPUs (Intel Xeon)."]}}